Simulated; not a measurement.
{"formula": "NaAlCr2O8", "space_group": "C2/m", "property": "orbital make-up of the electronic states", "method": {"name": "r²SCAN, with Löwdin's projections of the states", "program": "our DFT code", "known_error": "In our tests on 61 crystals, our DFT code and VASP agreed within 0.05 eV on a centre and 1 point on a share nine times in ten, but another choice of orbitals often changes a share by 10 to 60% of itself, and typically moves a centre by 0.1 eV, or by 0.3 for an early metal's d and 0.7 for a metal's p."}, "notes": ["Our DFT code projects the states on free atoms' orbitals, made orthogonal by Löwdin's method, and our own script averages over energy, so counts and shares are approximate.", "A shell's centre is the mean energy of the middle 80% of its filled states, over all its element's atoms, and its marks are the means around their 10% and 90% points. Its count includes its share of the bonds, so a formally empty shell has one too.", "What a shell has below the lowest energy that is counted, as in the 2s bands of N, O and F, is left out, so its count can be short.", "Energies are from the valence-band top, and states are counted down to −12 eV. A shell may have gaps between its marks, so its centre is a mean and needn't be a level. Weight in a distant band can pull a mark far out, and the centre too.", "The shares of the highest filled and the lowest empty state are means over any states that are degenerate with them. Those within 0.3 eV can differ, since a flatter band nearby can outweigh that state.", "The rest of the states lies in shells that aren't named, such as most elements' outer s, or in no orbital, as between the atoms. Most metals' empty p shells aren't projected on, so their neighbours' counts and shares take in part of that weight.", "The remaining notes are on the crystal's structure and ground state.", "The gap in r²SCAN is typically 20 to 30% too narrow, by our tests."], "structure": {"cell": {"a": 8.407, "b": 5.381, "c": 6.765, "beta": 90.76}, "sites": [["Na", "2a", 0, 0, 0], ["Al", "2c", 0, 0, 0.5], ["Cr", "4i", 0.3607, 0, 0.725], ["O", "4i", 0.2201, 0, 0.5568], ["O", "4i", 0.2872, 0, 0.9397], ["O", "8j", 0.0289, 0.2437, 0.3014]], "relaxed_in": "r²SCAN", "starting_structure": "a calculated one from the Open Quantum Materials Database"}, "values": {"filled_shells": {"Al 3p": {"electrons_per_atom": 0.6, "centre_eV": -4.55, "lower_mark_eV": -5.1, "upper_mark_eV": -2.2}, "Cr 3d": {"electrons_per_atom": 3.9, "centre_eV": -3.94, "lower_mark_eV": -5.2, "upper_mark_eV": -2.6}, "O 2p": {"electrons_per_atom": 4.7, "centre_eV": -2.45, "lower_mark_eV": -4.8, "upper_mark_eV": -0.6}}, "shares_within_0.3_eV_of_the_valence_band_top_percent": {"O 2p": 98, "Cr 3d": 1, "the rest": 1}, "shares_within_0.3_eV_of_the_conduction_band_bottom_percent": {"Cr 3d": 57, "O 2p": 35, "Al 3p": 1, "the rest": 7}, "shares_of_the_highest_filled_state_percent": {"O 2p": 99, "the rest": 1}, "shares_of_the_lowest_empty_state_percent": {"Cr 3d": 60, "O 2p": 31, "Al 3p": 3, "the rest": 6}}, "ground_state": {"method": "r²SCAN", "program": "our DFT code", "energy_above_hull_meV_per_atom": 0, "magnetic_order": "none"}, "run_times": {"this_property": ["Our DFT code, r²SCAN single point with density of states (12 atoms, 144 k-points, 1,152-point k-mesh for the density of states): 27 s on 16 vCPUs (Intel Xeon)."]}}